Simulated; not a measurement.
{"formula": "ZnSnTeO6", "space_group": "P-31c", "property": "band gap under pressure", "method": {"name": "r²SCAN, from cells of slightly less and more volume with the shape and atoms relaxed, at 0 K", "program": "dft", "known_error": "In our tests of r²SCAN on nine mostly stiff crystals without moments, the gap's dE/d ln V was on average 1.0 eV from the measured one and its dE/dP 7 meV per GPa, though a soft crystal's error per GPa can be many times that."}, "notes": ["The slopes leave out spin–orbit coupling, which can change them.", "The remaining notes are on the crystal's structure and ground state.", "The gap of an oxide of Zn, Cd, In or tetravalent Sn in r²SCAN is often half the real one."], "structure": {"cell": {"a": 5.208, "c": 8.935}, "sites": [["Zn", "2b", 0, 0, 0], ["Sn", "2c", "1/3", "2/3", 0.25], ["Te", "2d", "2/3", "1/3", 0.25], ["O", "12i", 0.019, 0.3602, 0.631]], "relaxed_in": "r²SCAN", "starting_structure": "a guess, made by putting other elements into a known structure and scaling its cell"}, "values": {"gap_slope_with_pressure_meV_per_GPa": 37.1, "gap_slope_with_log_volume_eV": -4.84, "least_direct_gap_slope_with_log_volume_eV": -5.13, "hydrostatic_bulk_modulus_GPa": 130}, "ground_state": {"method": "r²SCAN", "program": "dft", "energy_above_hull_meV_per_atom": 72, "band_gap_eV": 2.15, "band_gap_with_spin_orbit_eV": 2.15, "magnetic_order": "none"}, "notes_on_the_results": {"notes": ["With 2% less and more volume (steps of 0.02 in ln V), and the shape and atoms relaxed, the pressure changes by +2.75 and −2.47 GPa, which is a bulk modulus of 130 GPa. Each 1% of volume changes a by 0.19% and c by 0.62%.", "The r²SCAN gap changes by +98 meV when squeezed and by −96 meV when stretched, so dE/d ln V is −4.84 eV and dE/dP is 37.1 meV per GPa.", "The least direct gap changes by +103 meV when squeezed and by −102 meV when stretched, so its dE/d ln V is −5.13 eV and its dE/dP is 39.3 meV per GPa.", "The remaining notes are on the crystal's structure and ground state.", "The crystal lies 72 meV per atom above another structure of this formula, one built by analogy with a form of MnSnTeO₆, in space group P321."]}, "run_times": {"this_property": ["r²SCAN relaxation in a fixed cell, 5 runs (18 atoms, 245 k-points): from 9 s (4 steps) to 12 s (2 steps) on 16 vCPUs, summing to 49 s.", "r²SCAN single point with band energies, 3 runs (18 atoms, 48 k-points, bands at 26 k-points): 8 to 9 s each on 4 vCPUs (AMD EPYC), summing to 26 s.", "Together these used 15 vCPU-minutes."]}}